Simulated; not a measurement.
{"material": "amorphous In₁₀Ge₅S₈₅", "family": "infrared chalcogenide glasses", "design": {"base": "S", "second": "Ge", "second_percent": 5, "third": "In", "third_percent": 10, "fourth": null, "fourth_percent": 0}, "nominal_atomic_percent": {"Ge": 5.0, "In": 10.0, "S": 85.0}, "method": "One cell of this glass. A learned potential (a NEP) made a melt of about 100 atoms at 1400 K. The DFT code then cooled it on r²SCAN+rVV10's own forces, from 1200 to 300 K at 14 K/ps under 0.3 GPa, at Γ, with large-core PAW datasets, a cutoff of 300 eV, a smearing of 0.15 eV, steps of 7 fs and a loose convergence of the electrons. It then relaxed the atoms and the volume at 0 K, with its usual datasets. One cell's values scatter about the glass's. The load was chosen to bring six trial glasses near their measured densities when a learned potential cooled them. So fast a quench leaves more disorder than a real glass has, and the composition may really crystallise or unmix. The DFT code calculated the cells in r²SCAN+rVV10 at Γ, without spin. A cell counts as relaxed if no force is over 0.15 eV/Å. A learned potential proposes how the ions follow a strain or a field, and directions in which it slides are pinned. That can leave one cell's modulus a fifth too high. The moduli are Voigt's averages, an upper bound. Neighbours are counted within 0.4 Å of the sum of their covalent radii but not across four-membered rings, and their means are over the atoms. The mean bond length averages each kind of bond's median. The formation energy is from the elements' crystals, in the same build and at the same cutoff but on their own k-meshes, with no correction. The electrons' responses are plain r²SCAN's. ε∞ and the Born charges are by perturbation theory, on a shifted 2×2×2 mesh. The spectrum is the DFT code's, of independent electrons on a 2×2×2 mesh, with the empty bands raised by HSE06's shift. Tauc's line is fitted where α is 100,000 to 400,000 per cm. The index is at 1550 nm, from that spectrum alone. The index leaves out the defects' absorption, below the Tauc gap or under 0.25 eV in r²SCAN. From that cut up to the foot of the range of Tauc's fit, or to 0.2 eV above the cut if that is higher, ε₂ is capped by a curve of Tauc's form, (1 − cut/E)², which is scaled to meet the spectrum there, so that ε₂ falls to zero with no step. That shape is a choice. The cut, and the share of ε₂ that the cap keeps, are the whole glass's. A nearly gapless cell's index can be a fifth from the others'.", "check_against_measurements": "None of these values has been checked against measurements.", "atoms_in_the_cell": {"Ge": 5, "In": 10, "S": 85}, "density_g_per_cm3": 2.614, "youngs_modulus_gpa": null, "mean_coordination": 2.42, "mean_bond_length_angstrom": 2.248, "formation_energy_ev_per_atom": -0.14, "static_dielectric_constant": 6.94, "refractive_index": 2.152, "tauc_gap_ev": 2.204, "bulk_modulus_gpa": null, "shear_modulus_gpa": null, "electronic_dielectric_constant": 4.864, "hse06_gap_between_levels_at_gamma_ev": 2.176, "failures": [], "structure_relaxed_by_dft": {"cubic_cell_side_angstrom": 13.91, "positions_angstrom": {"Ge": [[5.581, 2.853, 7.059], [9.945, 10.388, 11.138], [3.22, 4.319, 6.254], [3.749, 13.341, 2.117], [0.915, 8.836, 10.788]], "In": [[2.789, 6.246, 2.792], [11.449, 13.076, 12.771], [0.629, 12.156, 11.104], [8.731, 9.667, 1.225], [4.641, 3.227, 2.555], [3.804, 10.113, 9.237], [0.66, 1.651, 11.033], [4.728, 9.624, 2.738], [4.03, 13.487, 12.037], [3.333, 10.039, 13.095]], "S": [[3.389, 2.383, 12.896], [8.081, 11.642, 10.996], [2.969, 12.446, 0.184], [13.658, 6.251, 12.007], [1.794, 0.234, 2.9], [7.531, 10.583, 4.523], [0.397, 12.221, 5.528], [4.814, 10.634, 7.087], [5.27, 0.955, 1.766], [2.676, 3.956, 4.118], [7.169, 8.942, 3.257], [0.573, 7.279, 3.106], [10.835, 3.88, 11.593], [13.666, 2.377, 8.855], [13.61, 4.41, 9.194], [10.921, 1.922, 10.988], [11.646, 0.353, 6.384], [5.357, 4.986, 6.404], [11.48, 2.393, 3.16], [9.878, 13.198, 5.983], [9.268, 4.663, 10.483], [9.755, 12.43, 2.614], [11.361, 1.16, 1.484], [4.716, 11.069, 11.326], [6.96, 11.047, 0.215], [11.647, 13.1, 1.97], [1.248, 10.284, 9.138], [4.606, 11.889, 3.543], [3.913, 5.02, 1.047], [10.6, 8.442, 2.261], [6.396, 1.338, 5.584], [6.824, 3.882, 3.61], [4.074, 8.4, 0.766], [11.925, 5.813, 0.814], [12.99, 12.876, 7.024], [10.013, 7.506, 5.884], [11.341, 10.87, 9.438], [2.372, 0.802, 4.782], [5.969, 1.07, 11.903], [11.212, 8.459, 7.174], [12.189, 12.587, 10.224], [13.474, 6.934, 0.015], [7.38, 4.331, 13.581], [9.019, 3.542, 6.125], [9.374, 8.259, 10.64], [6.785, 2.637, 8.934], [10.848, 10.649, 13.148], [2.313, 13.757, 10.211], [13.79, 0.015, 12.871], [0.306, 3.594, 1.764], [10.424, 3.609, 7.533], [6.249, 9.115, 7.153], [1.248, 9.184, 3.52], [4.003, 7.883, 4.504], [6.821, 13.291, 8.309], [9.885, 4.752, 4.443], [1.539, 5.265, 8.956], [10.101, 5.313, 8.735], [0.773, 10.142, 12.649], [7.843, 12.414, 12.887], [12.946, 7.648, 10.641], [3.399, 2.451, 7.45], [12.674, 3.882, 0.542], [11.252, 5.881, 5.271], [3.965, 7.675, 9.645], [4.77, 2.629, 11.296], [9.199, 13.717, 4.136], [5.64, 13.594, 6.46], [13.389, 2.73, 3.615], [12.692, 9.337, 5.984], [6.759, 6.206, 0.292], [9.728, 0.836, 12.295], [2.816, 7.713, 11.346], [12.022, 9.793, 2.768], [1.768, 3.456, 12.287], [7.968, 1.009, 8.358], [7.645, 8.143, 11.698], [11.663, 10.54, 4.664], [8.332, 7.404, 13.558], [1.685, 5.776, 6.952], [8.886, 3.859, 0.997], [7.963, 9.949, 6.417], [2.342, 8.956, 5.207], [8.033, 2.682, 2.442], [2.214, 12.977, 5.955]]}}, "notes_on_the_results": {"why_null": "Values of youngs_modulus_gpa, bulk_modulus_gpa and shear_modulus_gpa that aren't known to be sound are left out."}, "run_times": ["melt and quench on a learned NEP in LAMMPS, and an anneal on PET-MAD-S 1.6, of which only 4 hot melts are used here, 6 runs (100 atoms): 1,281 to 1,359 s each on 4 vCPUs (AMD EPYC).", "r²SCAN+rVV10 dynamics in the DFT code, for one of a quench's four stages, 16 runs (100 atoms): 278 to 492 s each on one H100.", "r²SCAN+rVV10 relaxation, 4 runs (100 atoms): 42 to 96 s each on 8 vCPUs (AMD EPYC).", "r²SCAN optical spectrum and HSE06 levels in the DFT code, 4 runs (100 atoms): 53 to 77 s each on 16 vCPUs (AMD EPYC).", "r²SCAN+rVV10 elastic constants in the DFT code, with the ions' moves proposed by the learned potential PET-MAD-S 1.6, 4 runs (100 atoms): 264 to 420 s each on 16 vCPUs (Intel Xeon).", "r²SCAN response to a field in the DFT code, 3 runs (100 atoms): 14 to 17 s each on one H100.", "r²SCAN+rVV10 force constants in the DFT code, along moves proposed by the learned potential PET-MAD-S 1.6, 3 runs (100 atoms): 119 to 177 s each on 16 vCPUs (AMD EPYC)."]}